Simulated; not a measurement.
{"formula": "MoOF", "space_group": "P3m1", "property": "magnetic ground state among collinear orders", "method": {"name": "r²SCAN+U+rVV10 (U = 2.7 eV on Mo)", "program": "our DFT code", "known_error": "On oxides and halides with a U in our tests, it told rightly whether a magnet has a net moment or is an antiferromagnet in 158 of 184, missed measured ordered moments by 0.3 μB on average, and gave an order to 10 of 11 that really have none. Its competing phases and elements may have used one too. Put on one zero, their energies agreed within 0.13 meV per atom in nine of ten, but about one magnetic run in fifty ended in another state."}, "notes": ["The moments are spins alone, and a site's is that within a sphere whose radius is about 0.4 of its atom's shortest bond. That holds only a third to three quarters of a 4d or 5d ion's spin.", "In r²SCAN+U, our DFT code puts Mo₂O₃, of which our lists have no measured sample, 0.2 eV per Mo below a mixture of Mo and MoO₂, with the metal at its fitted energy. VASP, whose U acts on other orbitals, puts it 0.1 eV above. So the energy of a reaction in which trivalent Mo changes its valence is unsure by a few tenths of an eV per Mo, which can bear on the energy above the hull."], "caution": "Some of these results are doubtful; see the notes after them.", "structure": {"cell": {"a": 3.326, "c": 3.976}, "sites": [["Mo", "1a", 0, 0, 0], ["O", "1b", "1/3", "2/3", 0.1972], ["F", "1c", "2/3", "1/3", 0.7397]], "relaxed_in": "r²SCAN+U+rVV10 (U = 2.7 eV on Mo)", "starting_structure": "a calculated one from the Alexandria database"}, "values": {"magnetic_order": "antiferromagnetic", "kind_of_order_is_decided_in_this_method": true, "net_moment_μB_per_formula_unit": 0.0, "site_moments_μB": {"Mo": [1.73, -1.73], "O": [0.06, -0.06], "F": [0.05, -0.05]}, "list_of_orders": [{"order": "the ground state's order (spins opposed in none of the Mo–Mo pairs at 3.32 Å, all at 4.07 Å and none at 5.75 Å)", "energy_meV_per_magnetic_atom": -11.8}, {"order": "spins opposed in 1/3 of the Mo–Mo pairs at 3.32 Å, all at 4.07 Å and 2/3 at 5.75 Å", "energy_meV_per_magnetic_atom": -4.0}, {"order": "parallel spins", "energy_meV_per_magnetic_atom": 0}, {"order": "spins opposed in 2/3 of the Mo–Mo pairs at 3.32 Å, all at 4.07 Å and 1/3 at 5.75 Å", "energy_meV_per_magnetic_atom": 3.1}]}, "ground_state": {"method": "r²SCAN+U+rVV10", "program": "our DFT code", "energy_above_hull_meV_per_atom": 191}, "notes_on_the_results": {"notes": ["By their coarse meshes of k-points, the list's energies can be several meV off.", "Another structure of this formula, one built by analogy with a form of CrOF, in space group P2_1/c, lies 119 meV per atom below the crystal.", "Spins are parallel out to 3.33 Å, and opposed in all of the Mo–Mo pairs at 3.98 Å and in all at 5.18 Å. The spins form alternating (001) layers, 4.0 Å apart.", "This is the lowest state found from 12 collinear starts. The list's distances and energies, per Mo, are from rougher runs with fewer k-points, on the structure relaxed from parallel spins. With the two compared states relaxed and with the full k-points, this state lies 14.3 meV per Mo below parallel spins. The list leaves out further states, from +3.1 up.", "A U works against bonds between atoms of Mo or W, and favours moments in their place. In our tests the U stretched the Mo–Mo pairs of four halides 0.6 to 0.7 Å beyond their measured lengths, which r²SCAN alone missed by 0.2 to 0.3. It stretched two other crystals' by 0.2, and left several as they were. In this crystal, atoms of Mo or W have moments, and their polyhedra share edges or faces. Not all such neighbours really bond. But if these do, their moments, their couplings and the gap may be false, and a form with shorter bonds may be more stable. An oxide may also seem much more stable than it is: of 36 with such moments, the U lowered the energy above the hull in 28, and by over 100 meV per atom in 11.", "The gap in r²SCAN+U+rVV10 may be too narrow, but a U on Mo or W can also open a gap in a crystal that is really a metal."]}}